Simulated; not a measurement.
{"formula": "Ba4CuAu3", "space_group": "Pmm2", "property": "Bader charges", "method": {"name": "r²SCAN, with Bader's analysis of the density", "program": "our DFT code", "known_error": "In our tests on over 100 crystals, our DFT code's and VASP's mean charges of an element differed by 0.01 e in the median, and by about 0.3 e at most, in perchlorates, where our DFT code's match a calculation with all the electrons."}, "notes": ["Sites are numbered by element in the order of the structure's list, and are given only where an element's atoms differ by 0.05 e or more.", "A Bader charge is not an oxidation state: in a salt it's usually smaller, and in an alloy it also counts how the atoms share the space.", "Our own script averages the atoms' charges, and gives any maximum of the density on a bond between two like atoms of a non-metal or metalloid to those atoms.", "Electrons between the atoms, as in an electride, count as an atom's unless the density has a maximum there.", "The values leave out spin–orbit coupling."], "values": {"mean_charges_e": {"Ba": 1.16, "Cu": -0.83, "Au": -1.27}, "charges_of_unlike_sites_e": {"Ba1": 1.17, "Ba2": 1.19, "Ba3": 1.16, "Ba4": 1.12, "Au1": -1.35, "Au2": -1.23, "Au3": -1.23}, "mean_basin_volumes_Å3": {"Ba": 31.3, "Cu": 30.6, "Au": 37.4}}, "structure": {"cell": {"a": 4.556, "b": 4.808, "c": 12.24}, "sites": [["Ba", "1a", 0, 0, 0], ["Ba", "1b", 0, 0.5, 0.2718], ["Ba", "1c", 0.5, 0, 0.4979], ["Ba", "1d", 0.5, 0.5, 0.7725], ["Cu", "1a", 0, 0, 0.6902], ["Au", "1b", 0, 0.5, 0.5741], ["Au", "1c", 0.5, 0, 0.2141], ["Au", "1d", 0.5, 0.5, 0.0563]], "relaxed_in": "r²SCAN", "starting_structure": "a calculated one from the Alexandria database"}, "ground_state": {"method": "r²SCAN", "program": "our DFT code", "energy_above_hull_meV_per_atom": 25, "magnetic_order": "none"}, "run_times": {"this_property": ["Our DFT code, r²SCAN single point with Bader charges (8 atoms, 336 k-points): 56 s on 4 vCPUs (AMD EPYC)."]}}